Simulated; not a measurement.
{"formula": "AgZnSb", "space_group": "Aem2", "property": "band gap", "method": {"name": "HSE06, without phonons or spin–orbit coupling, but for the values that name the coupling", "program": "dft", "known_error": "In our tests HSE06 closed several narrow gaps, of up to 0.3 eV, and an optical one of 0.75 eV. A zero can also be false where the real crystal has a lower symmetry."}, "structure": {"cell": {"a": 7.609, "b": 4.824, "c": 7.571}, "sites": [["Ag", "4c", 0.0912, 0.25, 0], ["Zn", "4c", 0.4046, 0.25, 0.1539], ["Sb", "4c", 0.2847, 0.25, 0.478]], "relaxed_in": "r²SCAN", "starting_structure": "a calculated one from the Alexandria database"}, "values": {"band_gap_eV": 0.0, "band_gap_with_spin_orbit_eV": 0.0}, "ground_state": {"method": "r²SCAN", "program": "dft", "energy_above_hull_meV_per_atom": 76, "band_gap_eV": 0.0, "band_gap_with_spin_orbit_eV": 0.0, "magnetic_order": "none"}, "notes_on_the_results": {"notes": ["When HSE06 is made self-consistent with spin–orbit coupling, there is still no gap."]}, "run_times": {"this_property": ["HSE06 single point with band energies (6 atoms, 108 k-points, bands at 6 k-points): 28 s on 16 vCPUs (AMD EPYC).", "r²SCAN+SOC single point with band energies (6 atoms, 180 k-points, with a search for the band edges over many further k-points): 21 s on 16 vCPUs (AMD EPYC).", "HSE06+SOC single point with band energies (6 atoms, 108 k-points, bands at 3 k-points): 2.8 min on 16 vCPUs (AMD EPYC).", "Together these used 57 vCPU-minutes."]}}